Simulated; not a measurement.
{"formula": "Ag3PtF7", "space_group": "Cm", "property": "band gap under pressure", "method": {"name": "r²SCAN, from cells of slightly less and more volume with the shape and atoms relaxed, at 0 K", "program": "dft", "known_error": "In our tests of r²SCAN on nine mostly stiff crystals without moments, the gap's dE/d ln V was on average 1.0 eV from the measured one and its dE/dP 7 meV per GPa, though a soft crystal's error per GPa can be many times that."}, "notes": ["The slopes leave out spin–orbit coupling, which can change them.", "The remaining notes are on the crystal's structure and ground state.", "r²SCAN puts Cu's and Ag's filled d levels too high, so such a compound's gap is typically 1 to 2 eV too narrow, and can close."], "caution": "The crystal's structure or ground state is in some doubt; see the notes after the results.", "structure": {"cell": {"a": 8.013, "b": 7.73, "c": 5.826, "beta": 118.15}, "sites": [["Ag", "2a", 0, 0, 0], ["Ag", "4b", 0.0078, 0.2309, 0.4014], ["Pt", "2a", 0.5022, 0, 0.9139], ["F", "2a", -0.0004, 0, 0.6179], ["F", "2a", 0.3703, 0, 0.1242], ["F", "2a", 0.6438, 0, 0.7187], ["F", "4b", 0.1605, 0.3144, 0.1427], ["F", "4b", 0.347, 0.1829, 0.6854]], "relaxed_in": "r²SCAN", "starting_structure": "a calculated one from the Alexandria database"}, "values": {"gap_slope_with_pressure_meV_per_GPa": -28.5, "gap_slope_with_log_volume_eV": 1.35, "least_direct_gap_slope_with_log_volume_eV": 1.46, "hydrostatic_bulk_modulus_GPa": 47.3}, "ground_state": {"method": "r²SCAN", "program": "dft", "energy_above_hull_meV_per_atom": 22, "band_gap_eV": 1.48, "band_gap_with_spin_orbit_eV": 1.41, "magnetic_order": "none"}, "notes_on_the_results": {"notes": ["With 2% less and more volume (steps of 0.02 in ln V), and the shape and atoms relaxed, the pressure changes by +1.01 and −0.88 GPa, which is a bulk modulus of 47.3 GPa. Each 1% of volume changes a by 0.63%, b by 0.15% and c by 0.44%, and the angles too.", "The r²SCAN gap changes by −26 meV when squeezed and by +28 meV when stretched, so dE/d ln V is 1.35 eV and dE/dP is −28.5 meV per GPa.", "The least direct gap changes by −29 meV when squeezed and by +30 meV when stretched, so its dE/d ln V is 1.46 eV and its dE/dP is −30.8 meV per GPa.", "The remaining notes are on the crystal's structure and ground state.", "The crystal's relaxation moved far from the starting structure."]}, "run_times": {"this_property": ["r²SCAN relaxation in a fixed cell, 9 runs (11 atoms, 245 k-points): from 8 s (1 step) to 26 s (5 steps) on 16 vCPUs (AMD EPYC), summing to 2.9 min.", "r²SCAN single point with band energies, 3 runs (11 atoms, 60 k-points): from 18 s (bands at 61 k-points) to 20 s (bands at 69 k-points) on 4 vCPUs (AMD EPYC), summing to 58 s.", "Together these used 50 vCPU-minutes."]}}